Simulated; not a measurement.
{"formula": "Sc2BiO", "space_group": "P4/nmm", "property": "plasma frequency and Fermi velocity", "method": {"name": "r²SCAN", "program": "The DFT code and BoltzTraP2 26.3.1", "known_error": "In our tests on 28 metals, its plasma frequencies missed the measured ones by 13% in the median and were mostly too high, most of all in the magnets Fe and FeSn, at 1.7 and 2.6 times the measured."}, "notes": ["BoltzTraP2 interpolated the bands from 354 irreducible k-points. The sums over the Fermi surface are at 300 K, without spin–orbit coupling. The plasma frequency is Drude's, unscreened. All electrons are taken to have one mean free path λ, which isn't calculated. Correlations that make electrons heavier are left out."], "values": {"plasma_frequency_eV": 3.31, "rms_fermi_velocity_1e5_m_per_s": 4.21, "resistivity_times_mean_free_path_1e-16_ohm_m2": 19.7, "lowest_plasma_frequency_eV": 0.93, "highest_plasma_frequency_eV": 4.0, "resistivity_times_mean_free_path_along_best_axis_1e-16_ohm_m2": 13.5, "resistivity_times_mean_free_path_along_worst_axis_1e-16_ohm_m2": 223}, "structure": {"origin_choice": 2, "cell": {"a": 4.22, "c": 8.418}, "sites": [["Sc", "2a", 0.75, 0.25, 0], ["Sc", "2c", 0.25, 0.25, 0.3259], ["Bi", "2c", 0.25, 0.25, 0.6864], ["O", "2c", 0.25, 0.25, 0.0677]], "relaxed_in": "r²SCAN", "starting_structure": "a calculated one from the Alexandria database"}, "ground_state": {"method": "r²SCAN", "program": "dft", "energy_above_hull_meV_per_atom": 52, "magnetic_order": "none"}, "notes_on_the_results": {"notes": ["The plasma frequency is 4.00 eV in the ab plane and 0.93 along c, with a root mean square of 3.31.", "The resistivity times λ is 13.5 × 10⁻¹⁶ Ω m² in the ab plane and 223 along c, with a harmonic mean of 19.7."]}, "run_times": {"this_property": ["r²SCAN single point with band energies, 2 runs (8 atoms, 294 k-points): 18 s (bands at 60 k-points) and 24 s (bands at 140 k-points) on 4 vCPUs (Intel Xeon).", "r²SCAN single point with band energies, 3 runs (8 atoms, 294 k-points): from 7 s (bands at 354 k-points) to 12 s (bands at 320 k-points) on 16 vCPUs (AMD EPYC), summing to 28 s.", "BoltzTraP2, band interpolation and Boltzmann transport, 3 runs (8 atoms): from 3 s (3 bands, 60 irreducible k-points) to 3 s (4 bands, 354 irreducible k-points) on 4 vCPUs (Intel Xeon), summing to 9 s.", "Together these used 11 vCPU-minutes."]}}